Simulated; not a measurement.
{"formula": "La2Ga2BrCl", "space_group": "P3m1", "property": "relaxed structure and formation energy", "method": {"name": "r²SCAN+rVV10", "program": "dft", "known_error": "On layered crystals in our tests, it missed measured formation enthalpies by 0.08 eV per atom and volumes by 1.9% on average. Its competing phases and elements may have used any of our builds. Put on one zero, their energies agreed within 0.13 meV per atom in nine of ten, but about one magnetic run in fifty ended in another state."}, "notes": ["The hull is built from a list of measured and predicted phases of these elements, in the same method. Most of those were relaxed by a learned potential and then loosely by DFT, which in a few left the potential's cell as it was.", "A label such as La1 counts that element's sites, in the structure's order.", "Our list of phases has no other structure of this formula, so none was compared."], "caution": "Some of these results are doubtful; see the notes after them.", "values": {"formation_energy_eV_per_atom": -1.618, "energy_above_hull_meV_per_atom": 11, "cohesive_energy_eV_per_atom": 4.5, "band_gap_eV": 0.0, "states_at_fermi_level_per_eV_per_atom": 0.11, "unenhanced_sommerfeld_coefficient_mJ_per_K2_per_mol_of_atoms": 0.27, "density_g_per_cm3": 5.24, "volume_Å3_per_atom": 28.13, "magnetic_order": "none", "dimensions_of_bonding": 2, "is_polar": true, "nearest_neighbours_Å": {"Ga–Ga": 2.55, "La–Cl": 2.94, "La–Ga": 3.07, "La–Br": 3.09}, "neighbours": {"La1": "3 Cl at 2.94 Å and 3 Ga at 3.08 Å", "La2": "3 Ga at 3.07 Å and 3 Br at 3.09 Å", "Ga1": "3 Ga at 2.55 Å and 3 La at 3.08 Å", "Ga2": "3 Ga at 2.55 Å and 3 La at 3.07 Å", "Br": "3 La at 3.09 Å [BrLa₃ trigonal pyramid]", "Cl": "3 La at 2.94 Å"}, "lowest_mixture_of_other_formulas": [{"formula": "La4Ga5Br2", "space_group": "Cmmm", "share_of_atoms": 0.611, "formation_energy_eV_per_atom": -1.211, "structure_is_by_analogy": true}, {"formula": "LaCl3", "space_group": "P6_3/m", "share_of_atoms": 0.222, "formation_energy_eV_per_atom": -2.871, "structure_is_from": "the Materials Project"}, {"formula": "LaGaBr", "space_group": "R-3m", "share_of_atoms": 0.167, "formation_energy_eV_per_atom": -1.51, "structure_is_from": "Alexandria"}], "energy_above_that_mixture_meV_per_atom": 11}, "structure": {"cell": {"a": 4.268, "c": 10.7}, "sites": [["La", "1a", 0, 0, 0], ["La", "1a", 0, 0, 0.406], ["Ga", "1b", "1/3", "2/3", 0.1734], ["Ga", "1c", "2/3", "1/3", 0.2347], ["Br", "1b", "1/3", "2/3", 0.5801], ["Cl", "1c", "2/3", "1/3", 0.8498]], "relaxed_in": "r²SCAN+rVV10", "before_relaxation": {"source": "a calculated one from the Open Quantum Materials Database", "space_group": "P3m1", "cell": {"a": 4.302, "c": 11.763}, "sites": [["La", "1a", 0, 0, 0], ["La", "1a", 0, 0, 0.3694], ["Ga", "1b", "1/3", "2/3", 0.1576], ["Ga", "1c", "2/3", "1/3", 0.2144], ["Br", "1b", "1/3", "2/3", 0.5257], ["Cl", "1c", "2/3", "1/3", 0.8636]]}}, "notes_on_the_results": {"notes": ["DFT reaches this structure both by itself and after a learned potential has taken the relaxation's first steps. No distortion of lower symmetry was looked for, except any that an order of spins or orbitals brings, so the crystal may be unstable against one.", "The states at the Fermi level are averaged over about 0.1 eV. Its bands overlap so little that this average may be what gives it most of them, so they and the Sommerfeld coefficient are only rough.", "The crystal's relaxation moved far from the starting structure.", "Through its 3 Cl, La1 shares corners with 6 La (La–Cl–La 93°). Through its 3 Br, La2 shares corners with 6 La (La–Br–La 87°). That count leaves out Ga.", "The strongest bonds, judged by their lengths, form layers, and the shortest contact between those is Br–Cl at 3.80 Å.", "The formation energy is relative to double hcp La, α-Ga, solid Br₂ and Cl₂ molecules.", "No lower state came from starting with parallel spins.", "It has no gap, as the valence and conduction bands overlap, by at least 0.03 eV.", "Its bands, in r²SCAN+rVV10, touch or overlap only slightly, and that functional can close a real gap."]}, "run_times": {"relaxation_and_ground_state": ["The learned potential PET-MAD, first guess at the structure, which DFT may not use (6 atoms): 8 s on 4 vCPUs (Intel Xeon).", "r²SCAN+rVV10 single point, 6 runs (6 atoms): from 9 s (288 k-points) to 17 s (243 k-points, spin-polarised, light settings) on 4 vCPUs (Intel Xeon), summing to 84 s.", "r²SCAN+rVV10 relaxation, 2 runs (6 atoms): 13 s (243 k-points, 8 steps) and 20 s (576 k-points, 4 steps) on 16 vCPUs (Intel Xeon).", "r²SCAN+rVV10 relaxation, 2 runs (6 atoms): 8 s (81 k-points, 2 steps) and 16 s (54 k-points, 6 steps) on 4 vCPUs (Intel Xeon).", "r²SCAN+rVV10 single point with band energies, 2 runs (6 atoms, 243 k-points): 11 s (bands at 139 k-points) and 12 s (bands at 450 k-points) on 16 vCPUs (Intel Xeon).", "r²SCAN+rVV10 single point with band energies (6 atoms, 243 k-points, bands at 8 k-points): 10 s on 4 vCPUs (Intel Xeon).", "Together these used 23 vCPU-minutes."]}}